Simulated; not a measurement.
{"formula": "CaAcAgTe3", "space_group": "P2_1/m", "property": "point defect", "of": {"defect": "Li on Ca's site"}, "method": {"name": "r²SCAN+rVV10 supercell at one k-point, searched from several starting structures in PBEsol, corrected for its size, and set against HSE06's band edges", "program": "VASP 6.6.1, with our DFT code for the band edges and the permittivity, and pydefect 0.10.1 for the correction", "known_error": "Twenty-four acceptors' levels were 0.26 eV from measured ones on average, and mostly too deep; formation energies were 0.5 eV off for Schottky and Frenkel pairs, nearly all in halides, and a like calculation of neutral oxygen vacancies was 0.8 eV off."}, "notes": ["Charges from +1 to −1 were calculated, in a supercell of 48 atoms whose images lie 11.8 Å apart. There, at one mean-value k-point, away from Γ, VASP relaxed eight defect structures with PBEsol, and then, with r²SCAN+rVV10, the best at each charge that the defect held. A relaxation stops, often at its first step in the second functional, once it is predicted to gain under 4 meV more in the first or 8 meV in the second, and that gain is counted. One that runs out of steps may have up to 50 meV left. The size correction (after Kumagai and Oba) uses a static permittivity of 12.0 to 15.8 by axis.", "Only the nearest neighbours are listed, so longer bonds may be left out.", "The remaining notes are on the crystal's structure and ground state.", "r²SCAN+rVV10 puts Cu's and Ag's filled d levels too high, so such a compound's gap is typically 0.6 to 1.1 eV too narrow, and can close.", "With spin–orbit coupling a gap in r²SCAN+rVV10 is usually too narrow, so it needn't be nearer the real one than the gap without."], "structure": {"cell": {"a": 9.079, "b": 4.47, "c": 9.881, "beta": 103.24}, "sites": [["Ag", "2e", 0.0786, 0.25, 0.0779], ["Ca", "2e", 0.6677, 0.25, 0.6609], ["Ac", "2e", 0.1873, 0.25, 0.7414], ["Te", "2e", 0.093, 0.25, 0.3696], ["Te", "2e", 0.5739, 0.25, 0.3353], ["Te", "2e", 0.7505, 0.25, 0.9899]], "relaxed_in": "r²SCAN+rVV10", "starting_structure": "a calculated one from the Alexandria database"}, "values": {"host_band_gap_eV": 1.48, "stable_charges": [0, -1], "transition_levels": [{"charges": "0/-1", "above_valence_band_eV": 0.04, "below_conduction_band_eV": 1.44, "kind": "shallow acceptor"}], "formation_energy_with_fermi_level_at_valence_band_top_eV": {"0": 0.99, "-1": 1.03}, "formation_energy_with_fermi_level_in_mid_gap_eV": 0.29, "growth_for_these_energies": {"favours_the_defect": "most", "chemical_potentials_from_elements_at_0_K_eV": {"Li": -1.65, "Ca": -3.61}, "in_equilibrium_with": ["the phases into which the crystal would decompose, in its place", "elemental Ag", "solid CaTe from the Materials Project", "solid Ag₂Te from the Materials Project", "solid Li₂Te from the Materials Project"]}}, "ground_state": {"method": "r²SCAN+rVV10", "program": "our DFT code", "energy_above_hull_meV_per_atom": 21, "magnetic_order": "none"}, "notes_on_the_results": {"notes": ["Aligned by the mean electrostatic potential, HSE06's valence-band top lies 0.26 eV below r²SCAN+rVV10's, and its conduction-band bottom 0.08 eV above r²SCAN+rVV10's, whose gap is 1.13 eV with the supercell's settings. These values leave out spin–orbit coupling, which narrows the ground state's gap by 0.21 eV. Unless it is said below, a deep level stays put while those edges move, so its depth changes by that edge's shift.", "The level (0/−1) is shallow: no deeper state of its hole was found by a search that began in PBEsol, and a hydrogen-like model with a calculated band mass of 0.54 free-electron masses binds it by roughly 0.037 eV.", "At a charge of −1, it has 6 Te at 2.97 to 3.27 Å and 2 Ag at 3.82 to 3.87 Å, where Ca had 6 Te at 3.13 to 3.18 Å and 2 Ag at 3.77 Å.", "These energies put the crystal 21 meV per atom above its competing phases of other formulas, which is within the functional's error, so it is taken as level with them, which narrows the chemical potentials' range or fixes them.", "With the Fermi level less than 0.45 eV below the conduction-band bottom its energy is below zero, so it would form until it had pushed the Fermi level back."]}, "run_times": {"this_property": ["Our DFT code, r²SCAN single point, 2 runs (12 atoms): 26 s (30 k-points) and 66 s (100 k-points) on 4 vCPUs (Intel Xeon).", "Our DFT code, r²SCAN single point with band energies (12 atoms, 30 k-points, bands at 68 k-points): 12 s on 16 vCPUs (AMD EPYC).", "Our DFT code, r²SCAN single point with band energies, 3 runs (12 atoms): from 30 s (30 k-points, bands at 20 k-points) to 34 s (48 k-points, bands at 4 k-points) on 4 vCPUs (Intel Xeon), summing to 98 s.", "Our DFT code, HSE06 single point with band energies (12 atoms, 30 k-points, bands at 3 k-points): 2.8 min on 32 vCPUs (Intel Xeon).", "Our DFT code, r²SCAN DFPT Γ-point phonons, permittivity and Born charges with their ground state (12 atoms, 72 k-points, 192-point k-mesh for the field's response in a reduced basis): 14 min on 16 vCPUs (AMD EPYC).", "pydefect, finite-size charge corrections, 11 runs: 2 to 3 s each on 4 vCPUs (Intel Xeon), summing to 29 s.", "Its runs, timed or not, include those on the perfect crystal, and any on an element, but not those behind its hull of competing phases."]}}